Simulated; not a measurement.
{"formula": "CaPtGe2", "space_group": "Immm", "property": "Seebeck coefficient against doping and temperature", "of": {"carriers": "holes"}, "method": {"name": "Boltzmann equation at a constant relaxation time, on HSE06's bands with spin–orbit coupling, as our own script fitted them to its levels and r²SCAN's", "program": "The DFT code and BoltzTraP2 26.3.1", "known_error": "In our tests on five undoped semimetals at 300 K, it had the wrong sign in two, and missed the measured coefficients by 8 to 79 μV/K, while it gave another, Fe₂VAl, a false gap of about 1 eV. In later tests with the DFT code on ScAs and WSi₂, whose bands overlap by over 1 eV, it had the right signs, and missed their small coefficients by up to 7 μV/K. Our only test on a doped crystal whose bands overlap by over 0.1 eV in r²SCAN was Cu₃SbSe₄, which is really a semiconductor, and there it missed measured coefficients by up to 370 μV/K. Our checks add no k-points between the lines that a note describes, so a value can occasionally be off by several times what they show, above all where many bands cross near an edge, as in a supercell."}, "notes": ["Each mass is that of one parabolic band with as many holes and the same conductivity or Seebeck coefficient. Those are of the holes alone, and count the undoped crystal's own among them. The Seebeck mass is null where no such band was found.", "The values without an axis are for grains of all orientations side by side.", "While one sign of carrier conducts, the coefficient depends on how the relaxation time changes with energy, and not on its length. The second set of values has scattering in proportion to the density of states, which in doped crystals missed measurements by more, nearly always falling short, and sometimes had the wrong sign. Among undoped semimetals it had the measured sign in CoSi, NbP, NbAs, TaAs and ScAs, but on r²SCAN's bands not in Fe₂VAl.", "Doping only moves the Fermi level in the static crystal's bands, which is crude at 10²¹ per cm³. Phonon drag and polarons are left out, and whether the crystal can be so doped or so heated isn't calculated."], "caution": "Some of these results are doubtful; see the notes after them.", "structure": {"cell": {"a": 4.417, "b": 8.851, "c": 16.109}, "sites": [["Ca", "4g", 0, 0.247, 0], ["Ca", "4i", 0, 0, 0.2028], ["Pt", "8l", 0, 0.2505, 0.3517], ["Ge", "4i", 0, 0, 0.4229], ["Ge", "4j", 0.5, 0, 0.0748], ["Ge", "8l", 0, 0.3511, 0.1974]], "relaxed_in": "r²SCAN", "starting_structure": "a calculated one from the Materials Project"}, "values": {"net_doping_per_cm3": [1e+18, 1e+19, 1e+20, 1e+21], "seebeck_coefficient_microvolt_per_K": {"300 K": [-4, -4, -4, -6], "600 K": [-7, -7, -7, -10], "900 K": [-10, -10, -10, -13]}, "seebeck_coefficient_with_scattering_by_density_of_states_microvolt_per_K": {"300 K": [-6, -6, -7, -15], "600 K": [-11, -11, -11, -17], "900 K": [-11, -11, -12, -18]}, "seebeck_coefficient_by_axis_microvolt_per_K": {"a": {"300 K": [0, 0, 0, -2], "600 K": [0, 0, -1, -2], "900 K": [-1, -1, -1, -3]}, "b": {"300 K": [-7, -7, -6, -3], "600 K": [-12, -12, -12, -13], "900 K": [-14, -14, -14, -16]}, "c": {"300 K": [-9, -9, -9, -16], "600 K": [-18, -18, -19, -28], "900 K": [-26, -26, -27, -36]}}, "conductivity_over_relaxation_time_1e18_per_ohm_m_s": {"300 K": [290, 290, 290, 280], "600 K": [290, 290, 290, 280], "900 K": [290, 290, 280, 270]}, "conductivity_over_relaxation_time_by_axis_1e18_per_ohm_m_s": {"a": {"300 K": [510, 510, 510, 500], "600 K": [500, 500, 500, 500], "900 K": [500, 500, 500, 500]}, "b": {"300 K": [120, 120, 120, 120], "600 K": [120, 120, 120, 120], "900 K": [120, 120, 120, 120]}, "c": {"300 K": [240, 240, 240, 220], "600 K": [240, 240, 240, 210], "900 K": [230, 230, 230, 210]}}, "undoped_seebeck_coefficient_microvolt_per_K": {"300 K": -4, "600 K": -7, "900 K": -10}, "undoped_seebeck_coefficient_with_scattering_by_density_of_states_microvolt_per_K": {"300 K": -6, "600 K": -11, "900 K": -11}, "undoped_seebeck_coefficient_by_axis_microvolt_per_K": {"a": {"300 K": 0, "600 K": 0, "900 K": -1}, "b": {"300 K": -7, "600 K": -12, "900 K": -14}, "c": {"300 K": -9, "600 K": -18, "900 K": -26}}, "undoped_conductivity_over_relaxation_time_1e18_per_ohm_m_s": {"300 K": 290, "600 K": 290, "900 K": 290}, "undoped_conductivity_over_relaxation_time_by_axis_1e18_per_ohm_m_s": {"a": {"300 K": 510, "600 K": 500, "900 K": 500}, "b": {"300 K": 120, "600 K": 120, "900 K": 120}, "c": {"300 K": 240, "600 K": 240, "900 K": 230}}, "undoped_carriers_of_each_sign_per_cm3": {"300 K": 3.9e+21, "600 K": 3.9e+21, "900 K": 3.9e+21}, "fermi_level_below_the_valence_band_top_eV": {"300 K": [1.39, 1.39, 1.4, 1.47], "600 K": [1.39, 1.39, 1.4, 1.47], "900 K": [1.39, 1.39, 1.39, 1.47]}, "conductivity_mass_in_electron_masses": {"300 K": [0.79, 0.79, 0.8, 0.84], "600 K": [0.77, 0.77, 0.78, 0.83], "900 K": [0.76, 0.76, 0.77, 0.83]}, "seebeck_mass_in_electron_masses": {"300 K": [null, null, null, 0.59], "600 K": [null, null, null, 0.38], "900 K": [0.19, 0.19, 0.2, 0.3]}, "overlap_of_these_bands_eV": 2.27}, "ground_state": {"method": "r²SCAN", "program": "dft", "energy_above_hull_meV_per_atom": 0, "magnetic_order": "none"}, "notes_on_the_results": {"notes": ["The bands are r²SCAN's, corrected by a fit to HSE06's own levels at 48 k-points. Near the edges the fit misses a point that is left out of it by about 9 meV, on average.", "The bands have an overlap of 2.27 eV. A narrow gap or an overlap can change much with the method, and these results with it. HSE06 was made self-consistent on a thin k-mesh, which can widen a narrow gap by about 0.05 eV.", "Within 0.3 eV of their top, the valence bands have maxima at a point near k = (0.05, 0, 1) (2 valleys). Here k is in the reciprocal axes of the conventional cell. Valleys with a barrier of under 15 meV between them count as one. Where two bands cross, the interpolation can make the crossing look like a valley.", "The sums count the calculated bands' states within 1.2 eV of the band edges, with BoltzTraP2's limit on the Fermi function's argument (fd._FD_XMAX) set to 60. For the second set, our script finds the mean squared velocity at each energy in bins of 0.005 meV, on up to eight randomly shifted k-meshes.", "BoltzTraP2 interpolated the bands from 2,297 k-points that symmetry leaves distinct, and misses further points in and around the overlap by about 4 meV. The crystal's lattice planes lie up to 8.1 Å apart, so each k-point near a band edge was put on a line of 12 across the zone, at right angles to those planes. As a check, the sums were repeated with lines of half as many, and with a Fourier series that is smoother from one line to the next, and on a coarser mesh of the interpolated bands, each time with other random shifts. That changes the given tables of Seebeck coefficients and conductivities by 3% or less, with a coefficient's size taken as at least 86 μV/K and at most 500.", "If the real crystal has a gap, even HSE06 may leave it too narrow or closed, since the structure was relaxed without one, which can move the bonds that set it.", "The undoped crystal's own electrons and holes change the coefficient by 10 μV/K or more up to 10²¹ per cm³ at 300 K, up to 10²¹ at 600 K and up to 10²¹ at 900 K, and the second set's often at heavier doping and lower temperature too. Those values, of which some even have their sign reversed, hang on the overlap, and on giving electrons and holes the same relaxation time.", "The undoped values hang on the overlap, and the coefficient above all on the assumption that electrons and holes have the same relaxation time.", "No doping that was calculated gives the coefficient the carriers' own sign, so they have no power factor.", "The remaining notes are on the crystal's structure and ground state.", "Learned potentials relaxed some other structures of this formula and put them higher, and DFT didn't calculate them, so one may still be lower."]}, "run_times": {"this_property": ["r²SCAN+SOC single point with band energies, 15 runs (16 atoms, 192 k-points): from 36 s (bands at 6 k-points) to 2.4 min (bands at 64 k-points) on 16 vCPUs (AMD EPYC), summing to 21 min.", "Gaussian-process model of a hybrid's correction to the bands, 4 runs: 2 s each on 4 vCPUs, summing to 8 s.", "HSE06+SOC single point with band energies, 7 runs (16 atoms, 15 k-points, bands at 6 k-points, light settings): 48 to 74 s each on 32 vCPUs (AMD EPYC), summing to 7.5 min.", "r²SCAN+SOC single point with band energies, 24 runs (16 atoms, 192 k-points): from 74 s to 7.2 min (both of those: bands at 66 k-points) on 16 vCPUs (Intel Xeon), summing to 72 min.", "BoltzTraP2, band interpolation and Boltzmann transport, 4 runs (16 atoms, 19 bands): from 57 s (1,703 irreducible k-points) to 2.0 min (2,297 irreducible k-points) on 4 vCPUs, summing to 6.0 min.", "BoltzTraP2, band interpolation and search for valleys (16 atoms, 19 bands, 708 irreducible k-points): 10 s on 4 vCPUs (AMD EPYC).", "Together these used 29 vCPU-hours."]}}